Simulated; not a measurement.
{"film": "amorphous In–Ga–Zn oxide (In:Ga:Zn = 2:1:1)", "defect": "one added H", "method": "Plane-wave PAW DFT in VASP 6.6.1, with the potentials In_d, Ga_d_GW, Zn, O and H, at 450 eV, in a periodic amorphous cell of about 72 metal atoms, made self-consistent at the one k-point (¼, ¼, ¼). Each run begins with a rough one in PBEsol, which in a charged cell gives a BRMIX warning, as it starts from neutral atoms. Every run is a single point at a structure that r²SCAN relaxed in our DFT code, in a cell that a learned potential had quenched. A defect's structure is a minimum from a search about one site. It needn't be the lowest there, nor its charge the stable one. The cell has one defect for about 100 O, and a uniform background cancels any charge. Its O are matched to the perfect film's by the least movement, which also names any vacant site, and a distance from the defect is from the nearest of that site and its H. r²SCAN and LAK are meta-GGAs, and HSE06 is a screened hybrid. A shift is a core electron's binding energy, as XPS sees it, less its element's mean in the perfect cell. An initial-state shift has no hole, and is that of the depth of r²SCAN's 1s level, for the metals too. A shift with the hole comes from the cost in total energy of taking an electron from one atom's O 1s, In 3d, Ga 2p or Zn 2p shell and out of the cell, while the valence electrons relax, without spin, and the atoms and the other core electrons are held. That cost less the 1s level's depth is set against its mean over eight O, or two atoms of that metal, drawn at random from the perfect cell, and the difference is added to the initial-state shift. A defect's cell is aligned with the perfect one on the levels of the half of the atoms that lie furthest from the defect. The atoms described are any hydroxyl's O, the nearest metal to any H on metal and, where electrons are trapped, the nearby metal or pair of metals whose spheres gain most s electrons in r²SCAN. Beside an H, those must also match the metals that hold the electrons in our DFT code. If that leaves no O or no metal, the most changed one is added, which is that within 4 Å whose 1s level the defect moves most, up or down. In, Ga and Zn count as bonded to O within 2.65, 2.35 and 2.5 Å, and to H within 2.45, 2.2 and 2.25, and H to O within 1.3.", "film's_making": "The film is modelled by 8 cubic, periodic and stoichiometric cells of 171 atoms, with no surface and no hydrogen of their own. A learned potential cooled each from a melt, at 10 K/ps from 1,900 to 700 K, at no pressure. r²SCAN relaxed the cells to zero pressure, though a cube keeps a shear stress of about 1 GPa, and aged them: it put a vacancy (neutral, and +2) or a proton at each O, or a hydride beside each metal atom, relaxed, undid that and relaxed again, and kept any form that was over 0.04 eV lower with no O–O or metal–metal bond. A wider search can still find lower ones. A sputtered or ALD film isn't made so, and its structure may differ.", "known_errors": "An initial-state shift can have the wrong sign beside a defect: in our first 450 or so defects, r²SCAN's hole added 0.4 to 1.0 eV at a hydroxyl, and took 0.3 to 1.0 eV from a metal with trapped electrons, 0.2 ± 0.1 from a hydride's metal and 0.1 ± 0.2 from an O beside a vacancy. Beside a charged defect that was alone, with no free carriers, the shifts would be roughly 0.2 eV higher for each positive charge and lower for each negative one, which can be 100% of them, and that isn't added. The few drawn atoms leave the zero of the shifts with a hole unsure by about 0.04 eV, or 8% of a shift of 0.5 eV. In five defects' cells, a cutoff of 600 eV or four k-points moved r²SCAN's shifts by at most 0.01 eV, or 2% of their mean size. Between gases, such shifts were within about 5% of those of PySCF with all electrons, though each metal had only two or three gases. No larger cell was tried, and no second code has repeated a film.", "lab_check": "Against hydroxyls' measured O 1s shifts in eight crystalline hydroxides and oxyhydroxides, r²SCAN's were 14% (0.16 eV) off on average, mostly too small, which passes our bar of 25%. LAK's and HSE06's were 12% off. In amorphous InGaZnO₄, ZnGa₂O₄ and ZnAl₂O₄, seven separations of O 1s from a metal's line, less the same in that metal's own oxide, were 92% (0.23 eV) off in r²SCAN, which misses that bar, though the sources themselves scatter by 0.1 to 0.3 eV. The shifts of metal–metal bonds in GaSe and InSe had the right sign and were 33% too small, but are too few for a test. No shift at a vacancy or a hydride was checked.", "series": "XPS shifts: added H atoms in amorphous In–Ga–Zn oxide (In:Ga:Zn = 2:1:1)", "cell": {"name": "cell 4, site 79", "atoms_with_no_defect": "In36 Ga18 Zn18 O99", "side_Å": 13.0, "film's_density_g/cm³": 6.1}, "charge": "+1", "hydrogen_is": "a hydroxyl", "atoms_within_4_Å_of_the_defect_or_described_below,_by_their_numbers_in_this_cell,_xyz_in_Å": "H 171: 0.00 0.00 0.00; O 76: -0.37 0.77 0.52; O 115: 0.82 -1.39 -0.39; Zn 71: -0.15 -0.12 2.34; Ga 45: -2.09 1.23 -0.13; O 147: -1.20 -1.85 1.56; O 126: 2.64 0.92 0.21; Zn 60: 2.09 1.23 -1.65; Zn 65: 1.57 2.20 1.27; In 24: 2.66 -1.28 0.69; Zn 61: 0.04 -3.01 0.53; O 156: -3.02 -0.37 -0.43; In 18: 1.07 -2.04 -2.29; O 84: 1.75 -0.85 2.61; O 123: -1.78 2.39 -1.51; O 141: 0.69 1.67 2.91; O 163: 2.16 -0.28 -2.77; O 133: -1.64 -0.36 -3.18; O 111: -3.06 2.04 1.22; O 110: 1.38 2.95 -2.12; Zn 66: -1.67 1.52 -3.25; In 29: -3.29 -2.06 0.84", "about_this_form": ["This form is a minimum in r²SCAN, but not in HSE06. Relaxing it in HSE06 in our DFT code led to another structure, with a move of 0.6 Å. All values here, HSE06's included, are at r²SCAN's structure."], "atoms": [{"line": "O 1s of atom 76", "is": "a hydroxyl's O", "neighbours_(and_how_many_O_each_metal_has)": "Ga at 1.89 Å (4 O), Zn at 2.04 Å (5 O); H at 1.005 Å", "from_the_defect_Å": 1.0, "in_the_perfect_film": "Ga at 1.88 Å (4 O), Zn at 1.94 Å (4 O), Zn at 2.14 Å (4 O), Zn at 2.20 Å (4 O)", "moved_from_there_Å": 0.56, "initial-state_shift_in_r²SCAN_eV": 0.53, "of_which_the_change_from_the_perfect_film_eV": 0.48, "shift_with_the_hole_eV": {"r²SCAN": 1.25, "LAK": 1.34, "HSE06": 1.27}}, {"line": "Zn 2p of atom 60", "is": "the most changed metal within 4 Å", "neighbours": "O at 1.87, 1.93 and 1.96 Å; nearest metal Zn at 3.13 Å", "from_the_defect_Å": 2.93, "in_the_perfect_film": "O at 1.92, 2.02, 2.03 and 2.14 Å; nearest metal Zn at 2.76 Å", "moved_from_there_Å": 0.76, "initial-state_shift_in_r²SCAN_eV": 0.62, "of_which_the_change_from_the_perfect_film_eV": 0.56, "shift_with_the_hole_eV": {"r²SCAN": 0.67, "LAK": 0.68, "HSE06": 0.72}}], "other_atoms_within_4_Å": {"columns": "the atom (and its neighbours), its distance from the defect in Å, its initial-state shift in r²SCAN, and the change in that from the perfect film, in eV", "rows": ["O 115 (In2Zn, was In2Zn2) 1.66 -0.29 0.16", "Zn 71 (5 O, was 4 O) 2.35 0.32 0.15", "Ga 45 (4 O) 2.43 -0.14 0.06", "O 147 (InGaZn2) 2.70 0.40 -0.15", "O 126 (In2Zn2) 2.80 0.28 0.49", "Zn 65 (3 O, was 4 O) 2.99 0.58 0.51", "In 24 (6 O) 3.03 0.13 0.13", "Zn 61 (4 O, was 5 O) 3.06 0.15 -0.02", "O 156 (In2Ga) 3.07 0.14 -0.01", "In 18 (5 O) 3.25 -0.11 0.08", "O 84 (In2Zn2) 3.26 0.16 0.08", "O 123 (InGaZn) 3.34 -0.19 0.09", "O 141 (In2Zn2, was In2Zn) 3.42 0.10 0.65", "O 163 (In2Zn) 3.52 -0.20 0.16", "O 133 (In2Zn) 3.59 -0.46 0.02", "O 111 (In2Ga) 3.87 0.07 0.01", "O 110 (Ga2Zn) 3.89 0.61 0.23", "Zn 66 (4 O) 3.96 -0.50 -0.03", "In 29 (6 O) 3.98 0.07 -0.05"]}, "initial-state_shifts_in_r²SCAN_of_the_cell's_98_O_other_than_a_hydroxyl's": {"mean_change_from_the_perfect_film_of_the_11_within_4_Å_eV": 0.16, "greatest_eV": {"here": 0.8, "at_the_same_sites_in_the_perfect_film": 0.82}, "number_over_+0.8_eV": {"here": 0, "at_the_same_sites_in_the_perfect_film": 1}}, "rough_addition_to_the_shifts_beside_the_defect_if_it_were_alone,_with_no_background_or_free_carriers,_as_a_point_charge_in_the_film's_calculated_static_permittivity_eV": 0.19, "mean_seconds_for_one_hole_on_16_vCPUs,_with_the_last_two_starting_from_r²SCAN's_orbitals": {"the start in PBEsol": 337, "r²SCAN": 517, "LAK": 638, "HSE06": 3378}, "run_times": ["r²SCAN ground state, with core levels and field gradients, in VASP, 2 runs (171 to 172 atoms): 645 to 772 s each on 16 vCPUs (AMD EPYC).", "single points with a core hole in r²SCAN, then LAK, then HSE06, in VASP, 2 runs (172 atoms): 4,044 to 5,698 s each on 16 vCPUs (AMD EPYC).", "LAK ground state, with core levels and field gradients, in VASP (172 atoms): 746 s on 16 vCPUs (AMD EPYC).", "HSE06 ground state, with core levels and field gradients, in VASP (172 atoms): 3,239 s on 16 vCPUs (Intel Xeon)."]}